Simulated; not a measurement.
{"formula": "ZnSnBiSb", "space_group": "R3m", "property": "plasma frequency and Fermi velocity", "method": {"name": "r²SCAN+rVV10", "program": "The DFT code and BoltzTraP2 26.3.1", "known_error": "In our tests on 28 metals, its plasma frequencies missed the measured ones by 13% in the median and were mostly too high, most of all in the magnets Fe and FeSn, at 1.7 and 2.6 times the measured."}, "notes": ["BoltzTraP2 interpolated the bands from 1248 irreducible k-points. The sums over the Fermi surface are at 300 K, without spin–orbit coupling. The plasma frequency is Drude's, unscreened. All electrons are taken to have one mean free path λ, which isn't calculated. Correlations that make electrons heavier are left out."], "structure": {"cell": {"a": 4.526, "c": 21.973}, "sites": [["Zn", "3a", 0, 0, 0], ["Sn", "3a", 0, 0, 0.4872], ["Bi", "3a", 0, 0, 0.356], ["Sb", "3a", 0, 0, 0.877]], "relaxed_in": "r²SCAN+rVV10", "starting_structure": "a calculated one from the Alexandria database"}, "values": {"plasma_frequency_eV": 2.02, "rms_fermi_velocity_1e5_m_per_s": 6.07, "resistivity_times_mean_free_path_1e-16_ohm_m2": 76.5, "lowest_plasma_frequency_eV": 1.93, "highest_plasma_frequency_eV": 2.06, "resistivity_times_mean_free_path_along_best_axis_1e-16_ohm_m2": 72.2, "resistivity_times_mean_free_path_along_worst_axis_1e-16_ohm_m2": 86.8}, "ground_state": {"method": "r²SCAN+rVV10", "program": "dft", "energy_above_hull_meV_per_atom": 84, "magnetic_order": "none"}, "notes_on_the_results": {"notes": ["The plasma frequency is 2.06 eV in the ab plane and 1.93 along c, with a root mean square of 2.02. On their own k-mesh, these sums have 0.14 states per eV and atom at the Fermi level.", "The resistivity times λ is 72.2 × 10⁻¹⁶ Ω m² in the ab plane and 86.8 along c, with a harmonic mean of 76.5.", "The remaining notes are on the crystal's structure and ground state.", "Spin–orbit coupling takes the ground state's density of states at the Fermi level from 0.15 to 0.18 per eV per atom."]}, "run_times": {"this_property": ["r²SCAN+rVV10 single point with band energies, 2 runs (4 atoms, 392 k-points): 15 s (bands at 80 k-points) and 20 s (bands at 169 k-points) on 4 vCPUs (AMD EPYC).", "r²SCAN+rVV10 single point with band energies, 5 runs (4 atoms, 392 k-points): from 12 s (bands at 320 k-points) to 21 s (bands at 1,248 k-points) on 16 vCPUs (AMD EPYC), summing to 73 s.", "BoltzTraP2, band interpolation and Boltzmann transport, 4 runs (4 atoms, 3 bands): from 5 s (80 irreducible k-points) to 11 s (1,248 irreducible k-points) on 4 vCPUs (Intel Xeon), summing to 26 s.", "Together these used 24 vCPU-minutes."]}}